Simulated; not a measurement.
{"formula": "K5ThF9", "space_group": "Cmc2_1", "property": "phonon spectrum", "method": {"name": "harmonic phonons by finite displacements in r²SCAN", "program": "The DFT code for the forces and phonopy 4.13 for the interpolation, with our own scripts for the force constants and sums", "known_error": "In our tests of r²SCAN on insulators without moments, the highest optical frequency at Γ, without any longitudinal shift, was typically 1.3% from the measured one (91 crystals) and the entropy at 298 K 1.2% (62), with nine in ten within about 6 and 4%, but one soft polar mode was 30% too low."}, "notes": ["The force constants are from frozen waves at 6 distinct wavevectors, on a superlattice that is at least 14 Å across.", "The LO–TO splitting is from Born charges and ε∞ found by perturbation theory with r²SCAN.", "The optical frequencies at Γ are without the shift of the longitudinal modes.", "The sums over the modes are given whether or not the crystal survives to each temperature, and leave out anharmonicity and thermal expansion.", "An instability between the calculated wavevectors could be missed, as could a weak one to a uniform strain.", "The Debye temperature is that of a Debye spectrum with the same mean frequency, and can lie far from the usual one, which rests on the sound waves.", "The dispersion's lines are in the reciprocal axes of the conventional cell, and run from Γ up to the wave that doubles the primitive cell. A point with * is interpolated, which is least sure for the lowest branches, and can make a real mode imaginary. At ζ = 0 the longitudinal modes have their shift for that direction.", "Wavevectors q are in the reciprocal axes of the conventional cell. After ≡ comes the shortest equivalent one.", "The vibrations are calculated without spin–orbit coupling, which can shift them with such heavy atoms.", "The remaining notes are on the crystal's structure and ground state.", "The gap of a halide in r²SCAN is typically 25 to 35% too narrow, by our tests."], "structure": {"cell": {"a": 7.865, "b": 12.745, "c": 10.553}, "sites": [["K", "4a", 0, 0.0779, 0], ["K", "8b", 0.2406, 0.1398, 0.3432], ["K", "8b", 0.2487, 0.3979, 0.1895], ["Th", "4a", 0, 0.338, 0.5421], ["F", "4a", 0, 0.0204, 0.2503], ["F", "4a", 0, 0.1495, 0.5143], ["F", "4a", 0, 0.2503, 0.7439], ["F", "4a", 0, 0.3021, 0.3279], ["F", "4a", 0, 0.4576, 0.7064], ["F", "8b", 0.1833, 0.4713, 0.4739], ["F", "8b", 0.2246, 0.2222, 0.0609]], "relaxed_in": "r²SCAN", "starting_structure": "a measured one from the Crystallography Open Database"}, "values": {"has_imaginary_modes": false, "highest_frequency_cm-1": 467, "optical_frequencies_at_gamma_cm-1": [43, 43, 48, 54, 64, 64, 65, 66, 77, 78, 81, 84, 87, 94, 96, 99, 99, 100, 102, 106, 108, 109, 124, 124, 125, 126, 127, 131, 133, 141, 142, 142, 145, 152, 154, 157, 160, 162, 164, 170, 171, 172, 175, 176, 181, 184, 191, 193, 196, 202, 205, 207, 211, 215, 217, 217, 220, 223, 230, 232, 237, 239, 240, 245, 258, 260, 267, 273, 284, 284, 288, 289, 290, 302, 303, 326, 326, 326, 327, 339, 339, 341, 354, 366, 385, 462, 464], "highest_longitudinal_frequency_at_gamma_cm-1": 465, "frequencies_at_zone_boundary_cm-1": {"q = (0, 0, 1/2)": [29, 29, 31, 31, 45, 45, 45, 45, 73, 73, 74, 74, 80, 80, 83, 83, 96, 96, 98, 98, 108, 108, 109, 109, 117, 117, 123, 123, 128, 128, 130, 130, 142, 142, 148, 148, 152, 152, 161, 161, 164, 164, 171, 171, 174, 174, 180, 180, 188, 188, 195, 195, 206, 206, 210, 210, 217, 217, 219, 219, 227, 227, 234, 234, 243, 243, 260, 260, 264, 264, 277, 277, 289, 289, 290, 290, 303, 303, 326, 326, 330, 330, 339, 339, 356, 356, 398, 398, 463, 463], "q = (1/2, 1/2, 1/2)": [35, 35, 44, 44, 52, 52, 63, 63, 71, 71, 72, 72, 84, 84, 88, 88, 95, 95, 96, 96, 104, 104, 111, 111, 114, 114, 122, 122, 132, 132, 133, 133, 140, 140, 145, 145, 153, 153, 156, 156, 160, 160, 171, 171, 173, 173, 178, 178, 186, 186, 191, 191, 194, 194, 197, 197, 218, 218, 221, 221, 230, 230, 241, 241, 245, 245, 261, 261, 267, 267, 274, 274, 282, 282, 296, 296, 303, 303, 326, 326, 336, 336, 345, 345, 357, 357, 402, 402, 464, 464], "q = (1, 0, 0) ≡ (0, 1, 0)": [36, 44, 45, 45, 52, 52, 56, 59, 66, 72, 73, 73, 76, 78, 79, 80, 85, 92, 98, 100, 104, 104, 104, 110, 114, 116, 121, 122, 126, 127, 128, 136, 137, 138, 145, 149, 152, 155, 157, 159, 160, 164, 165, 167, 168, 179, 182, 184, 185, 185, 189, 194, 199, 200, 203, 204, 214, 214, 218, 222, 226, 233, 236, 242, 249, 249, 262, 267, 267, 270, 276, 278, 278, 281, 295, 297, 303, 313, 329, 329, 337, 340, 341, 352, 357, 366, 385, 388, 463, 467], "q = (1, 0, 1/2) ≡ (0, 1, 1/2)": [39, 39, 49, 49, 55, 55, 59, 59, 69, 69, 70, 70, 77, 77, 79, 79, 92, 92, 97, 97, 106, 106, 110, 110, 111, 111, 122, 122, 124, 124, 133, 133, 134, 134, 148, 148, 152, 152, 162, 162, 163, 163, 167, 167, 174, 174, 178, 178, 185, 185, 195, 195, 200, 200, 201, 201, 216, 216, 218, 218, 230, 230, 239, 239, 249, 249, 263, 263, 270, 270, 275, 275, 279, 279, 298, 298, 313, 313, 329, 329, 335, 335, 347, 347, 354, 354, 392, 392, 465, 465], "q = (1/2, 1/2, 0)": [39, 41, 46, 50, 51, 52, 54, 57, 66, 74, 76, 77, 79, 81, 84, 87, 88, 91, 100, 101, 104, 107, 108, 115, 116, 120, 121, 122, 126, 130, 131, 135, 139, 142, 145, 146, 149, 150, 157, 159, 163, 167, 169, 171, 173, 177, 179, 180, 180, 182, 185, 191, 194, 196, 197, 201, 215, 219, 221, 223, 225, 233, 235, 242, 247, 248, 260, 260, 267, 268, 272, 276, 278, 285, 297, 299, 303, 305, 324, 327, 332, 335, 344, 348, 357, 367, 391, 407, 463, 466]}, "dispersion_cm-1": {"(ζ, 0, 0)": {"ζ = 0": [0, 0, 0, 43, 43, 47, 54, 64, 64, 65, 66, 77, 78, 81, 85, 87, 94, 96, 99, 99, 100, 102, 106, 108, 109, 124, 125, 125, 126, 127, 131, 133, 141, 142, 142, 145, 153, 154, 157, 160, 162, 169, 170, 171, 172, 175, 176, 181, 189, 191, 193, 196, 202, 205, 207, 213, 215, 217, 217, 222, 229, 230, 232, 237, 239, 240, 258, 260, 267, 273, 277, 284, 284, 287, 289, 292, 302, 303, 326, 326, 327, 327, 339, 341, 354, 366, 385, 423, 462, 464], "ζ = 1/2*": [37, 39, 46, 49, 51, 57, 59, 60, 64, 70, 75, 75, 77, 81, 83, 86, 89, 90, 102, 102, 104, 104, 110, 112, 116, 120, 122, 127, 128, 129, 132, 133, 138, 139, 144, 146, 151, 152, 154, 157, 164, 169, 170, 173, 173, 176, 179, 180, 181, 181, 185, 188, 191, 198, 199, 202, 213, 219, 219, 223, 225, 234, 239, 241, 247, 250, 254, 264, 268, 269, 271, 278, 281, 282, 290, 297, 304, 305, 324, 327, 336, 339, 341, 345, 362, 368, 387, 407, 463, 466], "ζ = 1": [36, 44, 45, 45, 52, 52, 56, 59, 66, 72, 73, 73, 76, 78, 79, 80, 85, 92, 98, 100, 104, 104, 104, 110, 114, 116, 121, 122, 126, 127, 128, 136, 137, 138, 145, 149, 152, 155, 157, 159, 160, 164, 165, 167, 168, 179, 182, 184, 185, 185, 189, 194, 199, 200, 203, 204, 214, 214, 218, 222, 226, 233, 236, 242, 249, 249, 262, 267, 267, 270, 276, 278, 278, 281, 295, 297, 303, 313, 329, 329, 337, 340, 341, 352, 357, 366, 385, 388, 463, 467]}, "(0, ζ, 0)": {"ζ = 0": [0, 0, 0, 43, 43, 47, 54, 64, 64, 65, 66, 77, 78, 81, 84, 87, 94, 96, 99, 99, 100, 102, 106, 108, 109, 124, 124, 125, 127, 128, 131, 133, 142, 142, 145, 148, 152, 155, 157, 162, 164, 166, 170, 172, 173, 176, 177, 181, 184, 191, 193, 196, 202, 207, 207, 211, 215, 217, 220, 223, 230, 230, 232, 239, 240, 245, 252, 260, 264, 272, 273, 284, 287, 288, 290, 299, 302, 306, 326, 326, 326, 339, 339, 341, 354, 364, 385, 408, 462, 465], "ζ = 1/2*": [24, 28, 36, 49, 50, 51, 56, 57, 62, 68, 68, 71, 77, 80, 82, 84, 91, 96, 98, 98, 101, 105, 109, 109, 110, 114, 120, 121, 126, 129, 133, 135, 141, 144, 146, 149, 154, 154, 158, 159, 162, 163, 167, 169, 171, 176, 178, 183, 184, 191, 192, 197, 197, 202, 203, 207, 213, 216, 218, 225, 226, 233, 235, 241, 243, 248, 257, 262, 270, 270, 271, 281, 282, 285, 289, 300, 304, 307, 328, 328, 330, 339, 343, 346, 355, 366, 381, 402, 463, 466], "ζ = 1": [36, 44, 45, 45, 52, 52, 56, 59, 66, 72, 73, 73, 76, 78, 79, 80, 85, 92, 98, 100, 104, 104, 104, 110, 114, 116, 121, 122, 126, 127, 128, 136, 137, 138, 145, 149, 152, 155, 157, 159, 160, 164, 165, 167, 168, 179, 182, 184, 185, 185, 189, 194, 199, 200, 203, 204, 214, 214, 218, 222, 226, 233, 236, 242, 249, 249, 262, 267, 267, 270, 276, 278, 278, 281, 295, 297, 303, 313, 329, 329, 337, 340, 341, 352, 357, 366, 385, 388, 463, 467]}, "(0, 0, ζ)": {"ζ = 0": [0, 0, 0, 43, 47, 48, 54, 64, 64, 66, 69, 78, 81, 84, 84, 87, 94, 98, 99, 100, 102, 102, 106, 109, 109, 124, 124, 126, 127, 131, 133, 139, 141, 142, 142, 145, 152, 154, 160, 162, 164, 164, 170, 171, 172, 175, 176, 182, 184, 193, 196, 199, 205, 207, 207, 211, 215, 217, 220, 220, 223, 232, 232, 237, 240, 245, 256, 258, 264, 267, 278, 284, 285, 287, 289, 290, 303, 303, 326, 326, 327, 334, 339, 339, 352, 366, 385, 405, 463, 464], "ζ = 1/4*": [15, 16, 23, 43, 43, 43, 49, 58, 67, 70, 73, 77, 78, 84, 84, 85, 94, 98, 98, 99, 103, 107, 108, 109, 112, 119, 125, 126, 127, 129, 130, 136, 141, 142, 144, 149, 152, 152, 160, 163, 163, 163, 170, 172, 172, 176, 177, 182, 184, 193, 194, 198, 205, 207, 208, 211, 215, 218, 219, 220, 224, 230, 232, 236, 241, 245, 258, 259, 263, 266, 277, 280, 287, 288, 289, 291, 303, 303, 326, 326, 328, 333, 339, 339, 353, 362, 390, 403, 463, 464], "ζ = 1/2": [29, 29, 31, 31, 45, 45, 45, 45, 73, 73, 74, 74, 80, 80, 83, 83, 96, 96, 98, 98, 108, 108, 109, 109, 117, 117, 123, 123, 128, 128, 130, 130, 142, 142, 148, 148, 152, 152, 161, 161, 164, 164, 171, 171, 174, 174, 180, 180, 188, 188, 195, 195, 206, 206, 210, 210, 217, 217, 219, 219, 227, 227, 234, 234, 243, 243, 260, 260, 264, 264, 277, 277, 289, 289, 290, 290, 303, 303, 326, 326, 330, 330, 339, 339, 356, 356, 398, 398, 463, 463]}}, "density_of_states": {"bin_width_cm-1": 25, "percent_of_modes": [0, 5, 7, 9, 9, 9, 10, 10, 6, 6, 6, 6, 3, 6, 2, 1, 1, 0, 2]}, "mean_frequency_cm-1": 189, "mean_frequency_by_element_cm-1": {"K": 134, "Th": 128, "F": 227}, "debye_temperature_of_the_mean_frequency_K": 363, "widest_gap_cm-1": 39, "branch_groups": [{"branches": 78, "range_cm-1": [0, 314], "kinetic_energy_percent": {"F": 55, "K": 38}}, {"branches": 8, "range_cm-1": [323, 375], "kinetic_energy_percent": {"F": 93}}, {"branches": 2, "range_cm-1": [381, 423], "kinetic_energy_percent": {"F": 84, "Th": 13}}, {"branches": 2, "range_cm-1": [462, 467], "kinetic_energy_percent": {"F": 99}}], "zero_point_energy_meV_per_atom": 35.2, "vibrational_free_energy_meV_per_atom": {"50 K": 35, "100 K": 31, "200 K": 12, "298 K": -16, "600 K": -147, "1000 K": -378}, "vibrational_entropy_J_per_K_mol_atoms": {"50 K": 3.8, "100 K": 11.2, "200 K": 23.6, "298 K": 32.4, "600 K": 49.1, "1000 K": 61.6}, "isochoric_heat_capacity_J_per_K_mol_atoms": {"50 K": 6.9, "100 K": 14.5, "200 K": 20.9, "298 K": 22.9, "600 K": 24.4, "1000 K": 24.7}, "isochoric_specific_heat_at_298_K_J_per_g_K": 0.575, "mean_on_site_force_constant_N_per_m": {"K": 48, "Th": 380, "F": 70}, "rms_displacement_along_one_axis_at_298_K_Å": {"K": 0.144, "Th": 0.098, "F": 0.163}, "rms_displacement_along_one_axis_at_0_K_Å": {"K": 0.063, "Th": 0.032, "F": 0.075}, "rms_displacement_by_axis_at_298_K_Å": {"K": {"a": 0.131, "b": 0.129, "c": 0.167}, "Th": {"a": 0.091, "b": 0.093, "c": 0.109}, "F": {"a": 0.142, "b": 0.14, "c": 0.2}}}, "ground_state": {"method": "r²SCAN", "program": "dft", "energy_above_hull_meV_per_atom": 3, "magnetic_order": "none"}, "notes_on_the_results": {"notes": ["The zone's boundary is listed only where a wave doubles the cell. The softest mode there has 43% of its kinetic energy on Th, 30% on K and 28% on F, and moves the atoms mostly along b."]}, "run_times": {"this_property": ["r²SCAN single point (30 atoms, 32 k-points): 35 s on 4 vCPUs (AMD EPYC).", "r²SCAN single point, 223 runs: from 11 s (30 atoms, 32 k-points) to 51 s (60 atoms, 16 k-points) on 16 vCPUs (AMD EPYC), summing to 98 min.", "r²SCAN DFPT permittivity and Born charges with their ground state (30 atoms, 3×3×3 k-mesh, further k-points of its own for the field's response): 24 s on 16 vCPUs (AMD EPYC).", "phonopy, phonon spectrum and thermal properties from given force constants (30 atoms): 6 s on 4 vCPUs (AMD EPYC).", "phonopy, phonon density of states from given force constants (30 atoms): 3 s on 4 vCPUs (AMD EPYC).", "phonopy, phonon dispersion from given force constants (30 atoms): 2 s on 4 vCPUs (AMD EPYC).", "Together these used 26 vCPU-hours."]}}